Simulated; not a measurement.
{"formula": "Ba13Sn8Si6As22", "space_group": "I-42m", "property": "point defect", "of": {"defect": "Sb on Sn's site"}, "method": {"name": "HSE06 supercell at one k-point, with the atoms held where r²SCAN+rVV10 left them after a search in PBEsol, and corrected for its size", "program": "VASP 6.6.1, with our DFT code for the band gap and the permittivities, and pydefect 0.10.1 for the correction"}, "notes": ["Charges from +1 to −1 were calculated, in a supercell of 49 atoms whose images lie 12.3 Å apart. There, at one mean-value k-point, away from Γ, VASP relaxed twelve defect structures with PBEsol, and then, with r²SCAN+rVV10, the best at each charge that the defect held. A relaxation stops, often at its first step in the second functional, once it is predicted to gain under 4 meV more in the first or 8 meV in the second, and that gain is counted. One that runs out of steps may have up to 50 meV left. The size correction (after Kumagai and Oba) uses a static permittivity taken as 20 to 23 by axis. In our DFT code's perturbation theory with r²SCAN a polar vibration is too near zero in frequency to fix the permittivity, and that vibration is taken as real and very soft.", "Only the nearest neighbours are listed, so longer bonds may be left out."], "caution": "Some of these results are doubtful; see the notes after them.", "structure": {"cell": {"a": 14.488, "c": 13.624}, "sites": [["Ba", "2a", 0, 0, 0], ["Ba", "8i", 0.1675, 0.1675, 0.326], ["Ba", "16j", 0.1255, 0.367, 0.5844], ["Sn", "16j", 0.0497, 0.2279, 0.8334], ["Si", "4d", 0, 0.5, 0.25], ["Si", "8i", 0.0846, 0.0846, 0.5994], ["As", "4e", 0, 0, 0.2844], ["As", "8g", 0.1868, 0, 0.5], ["As", "8i", 0.1695, 0.1695, 0.9738], ["As", "8i", 0.1791, 0.1791, 0.6981], ["As", "16j", 0.0922, 0.3982, 0.3444]], "relaxed_in": "r²SCAN+rVV10", "starting_structure": "a measured one from the Crystallography Open Database"}, "values": {"host_band_gap_eV": 1.18, "stable_charges": null, "transition_levels": [{"charges": "+1/-1", "above_valence_band_eV": null, "below_conduction_band_eV": null}]}, "ground_state": {"method": "r²SCAN+rVV10", "program": "our DFT code", "energy_above_hull_meV_per_atom": 0, "magnetic_order": "none"}, "notes_on_the_results": {"notes": ["VASP then ran HSE06 on four of the defect's structures and on the perfect cell, with the atoms held. Those are the states that were stable in r²SCAN or might become so, and the hybrid hasn't tested any other charge. The valence-band top is the perfect cell's highest level, moved by r²SCAN's step from its k-point to the true top, and the gap of 1.2 eV is HSE06's by our DFT code. These values leave out spin–orbit coupling, which narrows the ground state's gap by 0.02 eV.", "As the Fermi level rises through the gap, the defect's charge seems to go from +1 to −1. (+1/−1) isn't settled: at a charge of 0, the study in r²SCAN, with self-interaction taken out, traps its electron, and the hybrid binds it less than that study does, and by under 0.6 eV if at all, on a structure from that study. Whatever that state's energy, the charges +1 and −1 cross 0.82 eV above the valence-band top and 0.36 eV below the conduction-band bottom, so the donor level is at least that deep. The charge of −1 may not be stable at all, since the state at a charge of 0 may lie lower.", "Counting from the valence-band top, the study from r²SCAN+rVV10's energies, in the same gap, has (+1/−1) at 0.78 eV.", "At a charge of +1, it has 3 As at 2.63 to 2.66 Å, where Sn had 3 As at 2.72 Å. At a charge of −1, it has 2 As at 2.58 to 2.75 Å, where Sn had 3 As at 2.72 Å (of which 1 As is now 3.61 Å away), and lies 0.9 Å off the site.", "These further numbers aren't settled. A state at a charge of 0 isn't counted, since a carrier is bound less than in r²SCAN with its self-interaction taken out. If it is counted, then by HSE06's own states, at +1, 0 and −1, the metastable (+1/0) lies 0.25 eV below the conduction-band bottom.", "The remaining notes are on the crystal's structure and ground state.", "At its size, the gap in r²SCAN+rVV10 is typically 20 to 40% too narrow, by our tests, and can be under half the real one."], "on_the_method": {"known_error": "Twenty donors' levels were 0.13 eV from measured ones on average, but the eight deeper than 0.1 eV were 0.3 off and the worst 1.2."}}, "run_times": {"this_property": ["Our DFT code, r²SCAN single point (49 atoms, 2×2×2 k-mesh): 42 s on 4 vCPUs (AMD EPYC).", "Our DFT code, r²SCAN single point (49 atoms, 3×3×3 k-mesh): 23 s on 16 vCPUs (AMD EPYC).", "Our DFT code, r²SCAN single point with band energies, 4 runs (49 atoms): from 41 s (3×3×3 k-mesh, bands at 4 k-points) to 87 s (2×2×2 k-mesh, bands at 30 k-points) on 16 vCPUs, summing to 4.3 min.", "Our DFT code, HSE06 single point with band energies (49 atoms, 4 k-points, bands at 1 k-point): 15 min on 32 vCPUs (Intel Xeon).", "Our DFT code, r²SCAN DFPT Γ-point phonons, permittivity and Born charges with their ground state (49 atoms, 3×3×3 k-mesh, further k-points of its own for the field's response): 40 min on 16 vCPUs (Intel Xeon).", "Our DFT code, r²SCAN DFPT Γ-point phonons with their ground state (49 atoms, 4×4×4 k-mesh): 44 min on 16 vCPUs (Intel Xeon).", "pydefect, finite-size charge corrections, 21 runs: 2 to 3 s each on 4 vCPUs, summing to 47 s.", "Its runs, timed or not, include those on the perfect crystal, and the semilocal search for the defect's structures."]}}